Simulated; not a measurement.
{"formula": "AuCm3O6", "space_group": "P-1", "property": "relaxed structure and formation energy", "method": {"name": "r²SCAN", "program": "dft", "known_error": "On compounds of Pa to Cm in our tests, with or without rVV10, it missed over 50 measured formation enthalpies by 0.07 to 0.08 eV per atom and 147 volumes by 2.2% on average."}, "notes": ["DFT took every step of the relaxation. No distortion of lower symmetry was looked for, except any that an order of spins or orbitals brings, so the crystal may be unstable against one.", "The values with spin–orbit coupling rest on a further run, with no atom moved and the spins started along c. All the others leave it out. With Pa to Cm we haven't tested the coupling's effect on the formation energy against measurement, and it can differ much between functionals and between programs.", "The hull is built from a list of measured and predicted phases of these elements, in the same method. Most of those were relaxed by a learned potential and then loosely by DFT, which in a few left the potential's cell as it was.", "In our tests the cohesive energies of 22 transition metals missed by 0.4 eV per atom on average, and a compound carries its elements' errors in proportion.", "In our tests the cohesive energies of Th to Cm missed by up to 1 eV per atom.", "The density takes Cm's mass number as 247.", "A label such as Cm1 counts that element's sites, in the structure's order.", "The formation energy is relative to fcc Au, antiferromagnetic distorted double hcp Cm and O₂ molecules.", "Our list of phases has no other structure of this formula, so none was compared.", "Nearly all the compounds of Cm from which the hull is built are copies of like elements' compounds, so a missing competing phase is likelier than usual.", "Curium has no stable isotope, so this crystal is radioactive.", "Its gap is called direct or indirect in the zone of the magnetic cell, which is twice as large as the crystal's primitive cell and folds its bands.", "The gap in r²SCAN is typically 20 to 30% too narrow, by our tests.", "With spin–orbit coupling a gap in r²SCAN is usually too narrow, so it needn't be nearer the real one than the gap without.", "r²SCAN can choose the wrong magnetic order, or give one to a crystal that really has none."], "values": {"formation_energy_eV_per_atom": -2.748, "energy_above_hull_meV_per_atom": 0, "cohesive_energy_eV_per_atom": 5.93, "band_gap_eV": 1.22, "gap_is_direct": false, "least_direct_gap_eV": 1.47, "density_g_per_cm3": 11.63, "volume_Å3_per_atom": 14.77, "magnetic_order": "antiferromagnetic", "kind_of_order_is_decided_in_this_method": true, "net_moment_μB_per_formula_unit": 0.0, "formation_energy_with_spin_orbit_eV_per_atom": -2.738, "band_gap_with_spin_orbit_eV": 0.94, "dimensions_of_bonding": 3, "is_polar": false, "nearest_neighbours_Å": {"Au–O": 2.0, "Cm–O": 2.28}, "neighbours": {"Au": "4 O (2 at 2.00 and 2 at 2.03 Å) [AuO₄ square]", "Cm1": "8 O (4 at 2.38, 2 at 2.39 and 2 at 3.07 Å) [distorted CmO₈ cube]", "Cm2": "7 O at 2.28 to 2.66 Å", "O1": "1 Au at 2.00 Å and 3 Cm (1 at 2.39, 1 at 2.40 and 1 at 2.41 Å)", "O2": "1 Au at 2.03 Å and 4 Cm (2 at 2.43, 1 at 2.66 and 1 at 3.07 Å)", "O3": "4 Cm (1 at 2.28, 1 at 2.35 and 2 at 2.38 Å)"}, "shortest_distances_of_other_pairs_Å": {"Au–Cm": 3.27, "Cm–Cm": 3.6, "Au–Au": 3.77}, "lowest_mixture_of_other_formulas": [{"formula": "Cm11O20", "space_group": "P-1", "share_of_atoms": 0.489, "formation_energy_eV_per_atom": -3.207, "structure_is_by_analogy": true}, {"formula": "Au2Cm4O9", "space_group": "Pbcn", "share_of_atoms": 0.474, "formation_energy_eV_per_atom": -2.484, "structure_is_by_analogy": true}, {"formula": "Au", "share_of_atoms": 0.037}], "energy_above_that_mixture_meV_per_atom": -2}, "structure": {"cell": {"a": 3.771, "b": 5.657, "c": 7.106, "alpha": 90.96, "beta": 102.9, "gamma": 90.96}, "sites": [["Au", "1a", 0, 0, 0], ["Cm", "1b", 0, 0, 0.5], ["Cm", "2i", 0.3918, 0.4733, 0.233], ["O", "2i", 0.1263, 0.7894, 0.7962], ["O", "2i", 0.1491, 0.2954, 0.8774], ["O", "2i", 0.4854, 0.7435, 0.4814]], "relaxed_in": "r²SCAN", "before_relaxation": {"source": "a guess, made by putting other elements into another crystal's structure, with its cell estimated from like compounds, by learned potentials and a fit to DFT's volumes", "space_group": "P-1", "cell": {"a": 3.789, "b": 5.637, "c": 7.007, "alpha": 91.08, "beta": 102.95, "gamma": 90.81}, "sites": [["Au", "1a", 0, 0, 0], ["Cm", "1b", 0, 0, 0.5], ["Cm", "2i", 0.3905, 0.4708, 0.2343], ["O", "2i", 0.1272, 0.7932, 0.7939], ["O", "2i", 0.155, 0.3031, 0.8848], ["O", "2i", 0.4827, 0.7441, 0.4786]]}}, "notes_on_the_results": {"notes": ["Through its 4 O, Au shares edges with 4 Cm, and corners with 6 Cm. Through its 8 O, Cm1 shares edges with 2 Au and 10 Cm, and corners with 2 Cm. Through its 7 O, Cm2 shares edges with 1 Au and 9 Cm, and corners with 3 Au and 1 Cm.", "The relaxed crystal is itself among the listed phases, one built by analogy with a form of Sm₃AuO₆."]}, "run_times": {"relaxation_and_ground_state": ["r²SCAN single point (10 atoms, 72 k-points, spin-polarised): 70 s on 4 vCPUs (Intel Xeon).", "r²SCAN single point, 20 runs (spin-polarised): from 18 s (10 atoms, 128 k-points, light settings) to 67 s (20 atoms, 64 k-points, light settings) on 16 vCPUs (Intel Xeon), summing to 12 min.", "r²SCAN relaxation (10 atoms, 128 k-points, spin-polarised, 7 steps): 95 s on 16 vCPUs (Intel Xeon).", "r²SCAN single point with band energies, 3 runs (20 atoms, spin-polarised): from 26 s (24 k-points, bands at 12 k-points) to 1.9 min (128 k-points, bands at 100 k-points) on 16 vCPUs (Intel Xeon), summing to 3.9 min.", "r²SCAN+SOC single point with band energies, 2 runs (20 atoms, 24 k-points): 5.2 min (bands at 12 k-points) and 48 min (with a search for the band edges over many further k-points) on 16 vCPUs (Intel Xeon).", "Together these used 19 vCPU-hours."]}}